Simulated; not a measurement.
{"formula": "RbRhUS3", "space_group": "Cmcm", "property": "band gap", "method": {"name": "HSE06, without phonons or spin–orbit coupling", "program": "dft", "known_error": "In our tests HSE06 left no gap in two magnets that are measured to have one of about 1 eV or more."}, "notes": ["The calculation keeps the crystal's symmetry, so it could miss a gap that needs orbitals or charges to order, or atoms to pair.", "The remaining notes are on the crystal's structure and ground state.", "A partly filled 5f shell has several states in r²SCAN, and a calculation can end in one that is up to 0.1 eV per atom above the lowest, with another gap and another ranking of the magnetic orders.", "The ground state's moments on uranium are the spins alone, without the orbital moments that spin–orbit coupling brings. The real moments on uranium, and their order, may be quite different, or they may vanish.", "r²SCAN puts the filled 5f levels of uranium too high and the empty ones too low, which can close a gap.", "r²SCAN can give a metal moments that are too large, or that the real one lacks, and can choose the wrong order."], "caution": "The crystal's structure or ground state is in some doubt; see the notes after the results.", "structure": {"cell": {"a": 3.752, "b": 15.052, "c": 10.239}, "sites": [["Rb", "4c", 0, 0.2588, 0.25], ["Rh", "4c", 0, 0.5347, 0.25], ["U", "4a", 0, 0, 0], ["S", "4c", 0, 0.9445, 0.25], ["S", "8f", 0, 0.3767, 0.5535]], "relaxed_in": "r²SCAN", "starting_structure": "a calculated one from the Alexandria database"}, "values": {"band_gap_eV": 0.0}, "ground_state": {"method": "r²SCAN", "program": "dft", "energy_above_hull_meV_per_atom": 18, "band_gap_eV": 0.0, "band_gap_with_spin_orbit_eV": 0.0, "magnetic_order": "antiferromagnetic", "kind_of_order_is_decided_in_this_method": false}, "notes_on_the_results": {"notes": ["The remaining notes are on the crystal's structure and ground state.", "The magnetic order is undecided, since the lowest states are too close to rank with confidence.", "Spin–orbit coupling takes the ground state's density of states at the Fermi level from 0.33 to 0.40 per eV per atom."]}, "run_times": {"this_property": ["HSE06 single point with band energies (12 atoms, 81 k-points, bands at 10 k-points, spin-polarised): 50 min on 16 vCPUs (Intel Xeon).", "HSE06 single point with band energies, 2 runs (12 atoms, 81 k-points, bands at 10 k-points, spin-polarised): 7.7 to 13 min each on 32 vCPUs (Intel Xeon).", "PBEsol+U single point, 4 runs (12 atoms, 10 k-points, spin-polarised): 20 to 96 s each on 4 vCPUs (Intel Xeon), summing to 2.9 min.", "PBEsol+U search for the lowest filling of the orbitals (12 atoms, 10 k-points, spin-polarised, light settings): 84 s on 4 vCPUs (Intel Xeon).", "HSE06 single point with band energies, with its SCF unconverged, 2 runs (12 atoms, 81 k-points, bands at 10 k-points, spin-polarised): 80 s to 3.8 min each on 32 vCPUs.", "Together these used 27 vCPU-hours."]}}